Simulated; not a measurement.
{"series": "Crystals of M(C9H21Si2)2 (C9H21Si2 is C[Si](C)(C)C=C[CH-][Si](C)(C)C)", "what_changes": "the metal M, or the crystal's form", "about": "These values are gathered from the members' own records, and the series may have further members that aren't given here. A pair of members is compared in the methods that have both. The methods disagree on it if two put it in opposite orders, each by more than any stated margin, and it's otherwise too close to tell if one is within that margin. Signs are counted likewise. A percentage is null where the mean size is within the margin. Agreement between methods doesn't show that they're right.", "quantities": [{"quantity": "the static energy of sublimation, in kJ/mol", "methods_and_checks": ["Plane-wave PAW DFT in VASP 6.6.1, at 520 eV, without spin–orbit coupling. rev-vdW-DF2 relaxed the crystal, with its cell and in its starting symmetry unless a mode at Γ proved clearly unstable, and the free molecule. r²SCAN-D4, r²SCAN+rVV10 and, in all but the dearest crystals, PBE0-D4 are single points on those structures. The compound is taken to stay this crystal and to evaporate whole: melting, other crystal forms, the loss of a ligand and decomposition weren't calculated, so a value doesn't show that it can be sublimed. In a check against measurements, rev-vdW-DF2 met our marks for enthalpies and temperatures, but missed our mark for changes between like compounds. They're mostly halides, carbonyls, cyclopentadienyls and β-diketonates, with no amide or alkoxide. Some vibrations, single points and gases' shapes were redone after its first scores. On 69 measured crystals the enthalpy's mean error was 13% in rev-vdW-DF2, 13% in r²SCAN-D4, 19% in r²SCAN+rVV10 and 11% in PBE0-D4, with biases of +8%, +3%, +17% and +3%. Part of that is the measurements', as two of one compound differ by 13% on average, in the 39 that have several. In rev-vdW-DF2 the change between 92 like pairs was off by 14 kJ/mol (81% of its mean size), with the right sign in 40 of the 53 changes of 10 kJ/mol or more. On 29, the kelvins at which a measured pressure is reached were off by 8%, 12%, 8% and 12%, in that order of methods, and the pressures by a mean 1.0, 1.6, 1.0 and 1.7 powers of ten. For the 16 metal-organics, hypothetical packings included, log10 of the calculated pressure over the measured one averaged +1.2, +1.9, +0.1 and +2.4, and 9 M(acac)3's entropies of sublimation were 12 to 20% too high, which r²SCAN+rVV10's high enthalpies offset. Hypothetical packings were off by 24% in 25 enthalpies and 15% in 6 temperatures, in rev-vdW-DF2. The worst temperature, ZrBr4's, was off by -44%."], "members": [{"member": "Ni(C9H21Si2)2 in C2/c, COD 4060428", "rev-vdW-DF2": 127.0, "r²SCAN-D4": 109.0, "r²SCAN+rVV10": 122.7, "PBE0-D4": 110.3}, {"member": "Ni(C9H21Si2)2 in C2/c, COD 4100055", "note": "Free Ni(C9H21Si2)2 has 2 modes under 15 cm⁻¹ in size. Unless it's only a group's turning, such a mode swings too far in the harmonic model, and each may overstate the pressure two to four times.", "rev-vdW-DF2": 140.8, "r²SCAN-D4": 121.7, "r²SCAN+rVV10": 137.3, "PBE0-D4": 120.4}, {"member": "Ni(C9H21Si2)2 in P2_1/c, COD 4100056", "rev-vdW-DF2": 127.6, "r²SCAN-D4": 110.9, "r²SCAN+rVV10": 125.0, "PBE0-D4": 111.0}, {"member": "Co(C9H21Si2)2 in P2_1/c, COD 2014510", "rev-vdW-DF2": 127.2, "r²SCAN-D4": 110.4, "r²SCAN+rVV10": 125.1, "PBE0-D4": 110.2}], "agreement": {"margin": 2.0, "all methods": {"on_each_member's_sign": {"agree": 4, "disagree": 0}, "on_each_pair's_order": {"agree": 3, "disagree": 0, "too_close_to_tell": 3}}, "r²SCAN-D4 against rev-vdW-DF2": {"on_each_member's_sign": {"agree": 4, "disagree": 0}, "on_each_pair's_order": {"agree": 3, "disagree": 0, "too_close_to_tell": 3}, "mean_difference": -17.6, "mean_absolute_difference_as_percent_of_the_mean_size": 13.5, "mean_absolute_difference_in_changes_between_members_as_percent_of_their_mean_size": 20.1}, "r²SCAN+rVV10 against rev-vdW-DF2": {"on_each_member's_sign": {"agree": 4, "disagree": 0}, "on_each_pair's_order": {"agree": 3, "disagree": 0, "too_close_to_tell": 3}, "mean_difference": -3.12, "mean_absolute_difference_as_percent_of_the_mean_size": 2.4, "mean_absolute_difference_in_changes_between_members_as_percent_of_their_mean_size": 17.9}, "PBE0-D4 against rev-vdW-DF2": {"on_each_member's_sign": {"agree": 4, "disagree": 0}, "on_each_pair's_order": {"agree": 3, "disagree": 0, "too_close_to_tell": 3}, "mean_difference": -17.7, "mean_absolute_difference_as_percent_of_the_mean_size": 13.5, "mean_absolute_difference_in_changes_between_members_as_percent_of_their_mean_size": 28.0}}}, {"quantity": "the temperature at which the crystal's vapour pressure is 133 Pa, in K", "methods_and_checks": ["Plane-wave PAW DFT in VASP 6.6.1, at 520 eV, without spin–orbit coupling. rev-vdW-DF2 relaxed the crystal, with its cell and in its starting symmetry unless a mode at Γ proved clearly unstable, and the free molecule. r²SCAN-D4, r²SCAN+rVV10 and, in all but the dearest crystals, PBE0-D4 are single points on those structures. The compound is taken to stay this crystal and to evaporate whole: melting, other crystal forms, the loss of a ligand and decomposition weren't calculated, so a value doesn't show that it can be sublimed. Every method shares rev-vdW-DF2's harmonic vibrations. The crystal has no thermal expansion or disorder, which overstates the entropy of sublimation and the pressure. The gas is ideal, with one conformer and any mirror image. Above its melting point the real pressure is the liquid's, which is lower. In a check against measurements, rev-vdW-DF2 met our marks for enthalpies and temperatures, but missed our mark for changes between like compounds. They're mostly halides, carbonyls, cyclopentadienyls and β-diketonates, with no amide or alkoxide. Some vibrations, single points and gases' shapes were redone after its first scores. On 69 measured crystals the enthalpy's mean error was 13% in rev-vdW-DF2, 13% in r²SCAN-D4, 19% in r²SCAN+rVV10 and 11% in PBE0-D4, with biases of +8%, +3%, +17% and +3%. Part of that is the measurements', as two of one compound differ by 13% on average, in the 39 that have several. In rev-vdW-DF2 the change between 92 like pairs was off by 14 kJ/mol (81% of its mean size), with the right sign in 40 of the 53 changes of 10 kJ/mol or more. On 29, the kelvins at which a measured pressure is reached were off by 8%, 12%, 8% and 12%, in that order of methods, and the pressures by a mean 1.0, 1.6, 1.0 and 1.7 powers of ten. For the 16 metal-organics, hypothetical packings included, log10 of the calculated pressure over the measured one averaged +1.2, +1.9, +0.1 and +2.4, and 9 M(acac)3's entropies of sublimation were 12 to 20% too high, which r²SCAN+rVV10's high enthalpies offset. Hypothetical packings were off by 24% in 25 enthalpies and 15% in 6 temperatures, in rev-vdW-DF2. The worst temperature, ZrBr4's, was off by -44%."], "members": [{"member": "Ni(C9H21Si2)2 in C2/c, COD 4060428", "rev-vdW-DF2": 429.0, "r²SCAN-D4": 366.0, "r²SCAN+rVV10": 413.0, "PBE0-D4": 370.0}, {"member": "Ni(C9H21Si2)2 in C2/c, COD 4100055", "note": "Free Ni(C9H21Si2)2 has 2 modes under 15 cm⁻¹ in size. Unless it's only a group's turning, such a mode swings too far in the harmonic model, and each may overstate the pressure two to four times.", "rev-vdW-DF2": 428.0, "r²SCAN-D4": 367.0, "r²SCAN+rVV10": 417.0, "PBE0-D4": 363.0}], "agreement": {"margin": 5.0, "all methods": {"on_each_member's_sign": {"agree": 2, "disagree": 0}, "on_each_pair's_order": {"agree": 0, "disagree": 0, "too_close_to_tell": 1}}, "r²SCAN-D4 against rev-vdW-DF2": {"on_each_member's_sign": {"agree": 2, "disagree": 0}, "on_each_pair's_order": {"agree": 0, "disagree": 0, "too_close_to_tell": 1}, "mean_difference": -62.0, "mean_absolute_difference_as_percent_of_the_mean_size": 14.5, "mean_absolute_difference_in_changes_between_members_as_percent_of_their_mean_size": null}, "r²SCAN+rVV10 against rev-vdW-DF2": {"on_each_member's_sign": {"agree": 2, "disagree": 0}, "on_each_pair's_order": {"agree": 0, "disagree": 0, "too_close_to_tell": 1}, "mean_difference": -13.5, "mean_absolute_difference_as_percent_of_the_mean_size": 3.2, "mean_absolute_difference_in_changes_between_members_as_percent_of_their_mean_size": null}, "PBE0-D4 against rev-vdW-DF2": {"on_each_member's_sign": {"agree": 2, "disagree": 0}, "on_each_pair's_order": {"agree": 0, "disagree": 0, "too_close_to_tell": 1}, "mean_difference": -62.0, "mean_absolute_difference_as_percent_of_the_mean_size": 14.5, "mean_absolute_difference_in_changes_between_members_as_percent_of_their_mean_size": null}}}]}